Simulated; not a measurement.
{"formula": "Hf3Ni6P5", "space_group": "Pmmn", "property": "orbital make-up of the electronic states", "method": {"name": "r²SCAN, with Löwdin's projections of the states", "program": "our DFT code", "known_error": "In our tests on 61 crystals, our DFT code and VASP agreed within 0.05 eV on a centre and 1 point on a share nine times in ten, but another choice of orbitals often changes a share by 10 to 60% of itself, and typically moves a centre by 0.1 eV, or by 0.3 for an early metal's d and 0.7 for a metal's p."}, "notes": ["Our DFT code projects the states on free atoms' orbitals, made orthogonal by Löwdin's method, and our own script averages over energy, so counts and shares are approximate.", "A shell's centre is the mean energy of the middle 80% of its filled states, over all its element's atoms, and its marks are the means around their 10% and 90% points. Its count includes its share of the bonds, so a formally empty shell has one too.", "Energies are from the Fermi level, and states are counted down to −12 eV, or −17 for Hf 5d and P 3p. A shell may have gaps between its marks, so its centre is a mean and needn't be a level. Weight in a distant band can pull a mark far out, and the centre too.", "Densities of states are of both spins, and are converged to about 5%, except beside narrow peaks and in dips. Those at the Fermi level are averaged over about 0.1 eV, so beside a steep edge they take in its tail.", "The rest of the states lies in shells that aren't named, such as most elements' outer s, or in no orbital, as between the atoms. Most metals' empty p shells aren't projected on, so their neighbours' counts and shares take in part of that weight.", "These states are calculated without spin–orbit coupling, which would split Hf 5d."], "values": {"filled_shells": {"Hf 5d": {"electrons_per_atom": 3.2, "centre_eV": -3.53, "lower_mark_eV": null, "upper_mark_eV": -0.6}, "Ni 3d": {"electrons_per_atom": 8.8, "centre_eV": -2.7, "lower_mark_eV": -4.9, "upper_mark_eV": -1.0}, "P 3p": {"electrons_per_atom": 3.8, "centre_eV": -5.34, "lower_mark_eV": -7.5, "upper_mark_eV": -1.7}}, "states_at_the_fermi_level_per_eV_per_atom": 0.39, "mean_states_per_eV_per_atom_in_ranges_from_the_fermi_level": {"−1.5 to 0 eV": 0.63, "−0.3 to 0 eV": 0.45, "0 to 0.3 eV": 0.41, "0 to 1.5 eV": 0.31}, "shares_at_the_fermi_level_percent": {"Ni 3d": 46, "Hf 5d": 28, "P 3p": 18, "the rest": 8}, "states_at_the_fermi_level_per_eV_per_atom_of_its_element": {"Hf 5d": 0.51, "Ni 3d": 0.42, "P 3p": 0.2}}, "structure": {"origin_choice": 2, "cell": {"a": 3.573, "b": 11.16, "c": 9.092}, "sites": [["Hf", "2a", 0.25, 0.25, 0.2372], ["Hf", "4e", 0.25, 0.5951, 0.2568], ["Ni", "2b", 0.25, 0.75, 0.0234], ["Ni", "2b", 0.25, 0.75, 0.5218], ["Ni", "4e", 0.25, 0.082, 0.4947], ["Ni", "4e", 0.25, 0.5636, 0.8937], ["P", "2a", 0.25, 0.25, 0.6372], ["P", "4e", 0.25, 0.1271, 0.9697], ["P", "4e", 0.25, 0.58, 0.6535]], "relaxed_in": "r²SCAN", "starting_structure": "a calculated one from the Alexandria database"}, "ground_state": {"method": "r²SCAN", "program": "our DFT code", "energy_above_hull_meV_per_atom": 38, "magnetic_order": "none"}, "notes_on_the_results": {"notes": ["Part of Hf 5d lies far down, among the s bands, which pull its lower mark down to −9.4 eV, so that isn't given as a value.", "Within 1.5 eV of the Fermi level the density of states, per eV and atom and averaged over about 0.1 eV, is highest (0.93) at the lower end of that range. Within 1.5 eV of the Fermi level it is lowest (0.26) at +0.85 eV."]}, "run_times": {"this_property": ["Our DFT code, r²SCAN single point with density of states (28 atoms, 160 k-points, 864-point k-mesh for the density of states): 5.4 min on 16 vCPUs (Intel Xeon)."]}}